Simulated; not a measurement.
{"formula": "Li2MnNpO6", "space_group": "P1", "property": "orbital make-up of the electronic states", "method": {"name": "r²SCAN+U (U = 1.7 eV on Mn and 1 eV on Np), with Löwdin's projections of the states", "program": "dft", "known_error": "We haven't tested it with a U on an f shell, and without a U another choice of orbitals often changes a share by 10 to 60% of itself, and typically moves a centre by 0.1 eV, or by 0.3 for an early metal's d and 0.7 for a metal's p."}, "notes": ["The DFT code projects the states on free atoms' orbitals, made orthogonal by Löwdin's method, and our own script averages over energy, so counts and shares are approximate.", "A shell's centre is the mean energy of the middle 80% of its filled states, over all its element's atoms, and its marks are the means around their 10% and 90% points. Its count includes its share of the bonds, so a formally empty shell has one too.", "What a shell has below the lowest energy that is counted, as in the 2s bands of N, O and F, is left out, so its count can be short.", "Energies are from the valence-band top, and states are counted down to −12 eV. A shell may have gaps between its marks, so its centre is a mean and needn't be a level. Weight in a distant band can pull a mark far out, and the centre too.", "The U lowers the filled states of the shell that it acts on and raises the empty ones, so these figures depend on its size.", "In reality the 5f states of Np are much changed by spin–orbit coupling and by correlation, which are left out, so their figures are only a rough guide.", "The shares of the highest filled and the lowest empty state are means over any states that are degenerate with them. Those within 0.3 eV can differ, since a flatter band nearby can outweigh that state.", "The rest of the states lies in shells that aren't named, such as most elements' outer s, or in no orbital, as between the atoms. Most metals' empty p shells aren't projected on, so their neighbours' counts and shares take in part of that weight.", "The d shell of Np is wide enough to take in part of the neighbours' states, so its weight in the filled states can be too high.", "The remaining notes are on the crystal's structure and ground state.", "In our tests on oxides, the gap in r²SCAN with a U missed measured ones by 0.5 eV on average, and was about as often too wide as too narrow.", "With spin–orbit coupling a gap in r²SCAN+U is usually too narrow, so it needn't be nearer the real one than the gap without.", "r²SCAN+U can choose the wrong magnetic order, or give one to a crystal that really has none."], "caution": "The crystal's structure or ground state is in some doubt; see the notes after the results.", "structure": {"cell": {"a": 5.122, "b": 5.16, "c": 5.461, "alpha": 61.96, "beta": 89.32, "gamma": 62.82}, "sites": [["Li", "1a", 0, 0, 0], ["Li", "1a", 0.4229, 0.0409, 0.479], ["Mn", "1a", 0.2423, 0.4514, 0.8489], ["Np", "1a", 0.7415, 0.4521, 0.351], ["O", "1a", 0.0323, 0.2879, 0.1205], ["O", "1a", 0.1235, 0.3019, 0.634], ["O", "1a", 0.361, 0.5626, 0.0995], ["O", "1a", 0.4828, 0.5877, 0.608], ["O", "1a", 0.6639, 0.9047, 0.1327], ["O", "1a", 0.8216, 0.9996, 0.5919]], "relaxed_in": "r²SCAN+U (U = 1.7 eV on Mn and 1 eV on Np)", "starting_structure": "a calculated one from the Alexandria database"}, "values": {"filled_shells": {"Mn 3d": {"electrons_per_atom": 4.9, "centre_eV": -3.35, "lower_mark_eV": -5.2, "upper_mark_eV": -0.8}, "Np 6d": {"electrons_per_atom": 1.8, "centre_eV": -4.1, "lower_mark_eV": -5.2, "upper_mark_eV": -2.4}, "Np 5f": {"electrons_per_atom": 3.5, "centre_eV": -2.62, "lower_mark_eV": -4.1, "upper_mark_eV": -1.0}, "O 2p": {"electrons_per_atom": 4.7, "centre_eV": -2.78, "lower_mark_eV": -4.8, "upper_mark_eV": -0.9}}, "shares_within_0.3_eV_of_the_valence_band_top_percent": {"O 2p": 58, "Mn 3d": 25, "Np 5f": 12, "the rest": 6}, "shares_within_0.3_eV_of_the_conduction_band_bottom_percent": {"Np 5f": 95, "O 2p": 3, "Mn 3d": 2, "the rest": 1}, "shares_of_the_highest_filled_state_percent": {"O 2p": 59, "Mn 3d": 36, "Np 6d": 1, "the rest": 5}, "shares_of_the_lowest_empty_state_percent": {"Np 5f": 94, "O 2p": 3, "Mn 3d": 2, "the rest": 1}, "other_spins_edge_below_the_valence_band_top_eV": 0.49, "other_spins_edge_above_the_conduction_band_bottom_eV": 0.09, "top_and_bottom_have_opposite_spins": false}, "ground_state": {"method": "r²SCAN+U", "program": "dft", "energy_above_hull_meV_per_atom": 141, "magnetic_order": "ferromagnetic"}, "notes_on_the_results": {"notes": ["The remaining notes are on the crystal's structure and ground state.", "The electrons with a U may settle in several states, and this is the lowest that a search found in this cell."]}, "run_times": {"this_property": ["r²SCAN+U single point with density of states (10 atoms, 392 k-points, 2,184-point k-mesh for the density of states, spin-polarised): 6.5 min on 16 vCPUs (Intel Xeon)."]}}